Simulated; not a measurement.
{"title": "Electromigration: the electrons' wind on Pt as it jumps into a vacancy of PtAl2", "method": "Plane-wave PAW DFT, at 570 eV with a Fermi–Dirac smearing of 0.1 eV and no spin–orbit coupling, in a cell of 81 sites at the cold lattice. r²SCAN relaxed this named jump's ends, from shaken starts, and its path, by a nudged elastic band of five images that also tried three routes to the side, and searched its start and top for lower electronic states. Other routes through the crystal weren't searched here. On a spline through that band, and with no further relaxation, 19 images gave self-consistent Hamiltonians on 4×4×4 k-points, which the program projected on s, p and d orbitals on 2×2×2. The highest energy is that of a parabola through the top three. The wind is from our own script, and not from that program. It sets each Hamiltonian into the infinite crystal, solves for the scattered waves at the Fermi level (broadened by 0.06 eV) to all orders, fills them as a current would with one relaxation time for all, and sums their work on the atom and its yielding neighbours. Between images it interpolates the Hamiltonians by a cubic, and takes more points of that wherever the force peaks. PBEsol, RPBE and LAK take the same path, scaled to each one's own volume of the crystal, and start from the same spin state. This is a jump in the bulk, whereas atoms in a thin line mostly move along its boundaries and faces. LAK's energies aren't given.", "our tests": "From cells of 64 sites to ones of 108 or 125, r²SCAN's K changed by 1 to 11% for the own atoms of Al, Cu and Mo, by 9 µΩ·cm (over half of a value near zero) for Rh's, and by 40% for Ni in NiAl. From about 100 sites to twice as many, it changed by 7% for that jump and by 4% for one of Al in CuAl2. Twice as many images changed it by 2% or less for Mn in Cu and Nb in Al3Nb, by 3 and 12 µΩ·cm (17% and nearly all, of values near zero) for Ir in IrAl and Rh in RhSi, and by 6 to 48% for Co in Cu, Rh, Ir, W and Co2Si, whose electronic state seems to switch on the way. A band of 11 images changed it by at most 5% in five crooked jumps, and twice the broadening raised Mo's by 11%. On unrelaxed jumps in PBEsol, a rough second route through the program's own linear response gave the force at the top within about 15% in Cu and Al and 35% in Mo. The single relaxation time is untested, and matters most where electrons and holes nearly cancel.", "lab check": "This method missed its lab check. Against 14 firmly measured effective charges times resistivities, nearly all in noble or simple metals, the main method had the wrong sign in 1 (sodium, whose cold cell distorted), and erred by a factor of 1.7 on average, with a wrong sign counted as tenfold. Against 14 less certain ones it had the wrong sign in 4, and the factor was 3.3. In transition metals its sign was wrong in 3 of 4. Most measurements include the direct force, and laboratories differ severalfold. We found none for Ru, Mo, Rh, Ir, W or a compound.", "host": {"formula": "PtAl2", "structure": "fluorite", "space group": "Fm-3m (225)", "a, b and c in r²SCAN, Å": [5.906, 5.906, 5.906]}, "jump": {"sites": "from the Pt site to another", "length, Å": 4.18, "in units of a, b and c": [0.0, 0.5, 0.5], "its path, in r²SCAN": "With its copies this jump leads through the whole crystal. The path bends 1.9 Å off the straight line. It passes through a well 1.3 eV deep, and so is really more than one hop."}, "result": {"about": "K is the current's work over the whole jump, divided by the jump's length, the charge e and the current density. It's negative where the atom is pushed along the electrons' flow, towards the anode, and K over the metal's resistivity is the wind's part of this jump's effective charge Z*. The field's direct force isn't in it. An element's measured Z* combines all the jumps that carry it through the crystal, and a solute's also has the flow of vacancies around it.", "the wind's coefficient K, in µΩ·cm, for a current along the jump": {"r²SCAN": -338, "PBEsol": -329, "RPBE": -326, "LAK": -338}, "K with the Fermi level 0.05 eV lower and higher, in r²SCAN": [-340, -337], "direction": "As calculated, with the current along the jump, the wind pushes it along the electrons' flow in each method, and their range is 4% of their mean. K's real sign may be the opposite, since this method often had the wrong sign against the few, uncertain measurements in transition metals.", "the size of its mean force at 10 MA/cm², in r²SCAN, eV/µm": 0.34, "the highest energy over the start, with no current, eV": {"r²SCAN": 2.9, "PBEsol": 2.77, "RPBE": 2.63}, "rates": {"about": "The common logarithm of (kT/h) exp(−E/kT), per second, for this jump once the vacancy is there, with the highest energy as E. The prefactor is assumed, so it may be a power of ten or two off. In our tests, larger cells changed such barriers by up to 7%, or by up to about 2.5 powers of ten at 105 °C.", "105 °C": {"r²SCAN": -25.8, "PBEsol": -24.0, "RPBE": -22.2}, "400 °C": {"r²SCAN": -8.6, "PBEsol": -7.6, "RPBE": -6.5}}}, "along the path, in r²SCAN": {"the atom's progress along the jump at each image, Å": [0.04, 0.22, 0.4, 0.61, 0.84, 1.1, 1.36, 1.61, 1.85, 2.09, 2.34, 2.6, 2.87, 3.13, 3.38, 3.61, 3.81, 3.98, 4.13], "energy at each image, eV": [0.0, 0.28, 0.95, 1.81, 2.6, 2.9, 2.6, 2.09, 1.72, 1.58, 1.72, 2.13, 2.64, 2.89, 2.49, 1.6, 0.77, 0.21, 0.0], "K in each stretch between images, µΩ·cm": [-82, -167, -292, -456, -557, -465, -324, -306, -347, -324, -266, -303, -482, -569, -445, -275, -155, -93], "its nearest atoms in r²SCAN, Å": {"at the start": ["2 Al at 2.53", "4 Al at 2.56", "2 Al at 2.57"], "at the top": ["2 Al at 2.39", "2 Al at 2.40"]}, "the whole defect's resistivity, µΩ·cm per at.%": {"by our script, with Ziman's formula, along the jump": {"at the start": 7.24, "at the middle image": 15.7}}}, "series": ["The electrons' wind on the host atoms in conductors for wiring"], "structures, in r²SCAN": {"crystal": {"primitive vectors, Å": [[0.0, 2.9529, 2.9529], [2.9529, 0.0, 2.9529], [2.9529, 2.9529, 0.0]], "atoms, Å": ["Al 1.4765 1.4765 1.4765", "Al 4.4294 4.4294 4.4294", "Pt 0 0 0"], "supercell, in primitive vectors": [[3, 0, 0], [0, 3, 0], [0, 0, 3]]}, "the jump's two sites, Å": [[0.0, 0.0, 0.0], [0.0, 2.9529, 2.9529]], "the atom and its nearest at the start, from its first site": ["Pt 0 0.031 0.031", "Al 1.467 1.485 1.485", "Al -1.467 1.485 1.485", "Al -1.484 -1.481 1.476", "Al -1.484 1.476 -1.481", "Al 1.484 -1.481 1.476", "Al 1.484 1.476 -1.481", "Al 1.447 -1.474 -1.474", "Al -1.447 -1.474 -1.474", "Pt 2.924 2.956 0.03", "Pt 2.924 0.03 2.956", "Pt -2.924 0.03 2.956", "Pt -2.924 2.956 0.03", "Pt 0 -2.943 2.954", "Pt 0 2.954 -2.943", "Pt -2.956 -2.95 0.002", "Pt -2.956 0.002 -2.95", "Pt 2.956 0.002 -2.95", "Pt 2.956 -2.95 0.002", "Pt 0 -2.979 -2.979"], "the atom and its nearest at the top, from its first site": ["Pt 0 3.038 1.354", "Al 1.741 4.678 1.396", "Al -1.741 4.678 1.396", "Al 1.534 1.194 1.331", "Al -1.533 1.194 1.331", "Pt 0 5.886 0.006", "Pt 2.883 2.91 -0.004", "Pt -2.883 2.91 -0.004", "Al 1.453 4.424 -1.512", "Al -1.453 4.424 -1.512", "Al -1.482 1.482 -1.539", "Al 1.482 1.482 -1.54", "Al 1.489 4.473 4.423", "Al -1.489 4.473 4.424", "Al 1.482 1.476 4.412", "Al -1.482 1.476 4.412", "Pt 0 2.912 -2.97", "Pt 3.002 5.946 3.002", "Pt -3.002 5.946 3.002", "Pt 2.896 -0.016 2.944", "Pt -2.896 -0.016 2.944"]}, "run_times": ["r²SCAN relaxation of the perfect crystal (3 atoms): 7 s on 8 vCPUs (Intel Xeon).", "r²SCAN relaxations and nudged elastic band in the DFT code (80 atoms): 2,458 s on 16 vCPUs (Intel Xeon 6975P-C).", "r²SCAN single points along a jump, with their models in local orbitals, in the DFT code (80 atoms): 4,771 s on 16 vCPUs (Intel Xeon 6975P-C).", "PBEsol stresses of the perfect crystal, for its volume, in the DFT code (3 atoms): 12 s on 8 vCPUs (Intel Xeon).", "PBEsol single points along a jump, with their models in local orbitals, in the DFT code (80 atoms): 2,224 s on 16 vCPUs (AMD EPYC).", "RPBE stresses of the perfect crystal, for its volume, in the DFT code (3 atoms): 12 s on 8 vCPUs (Intel Xeon).", "RPBE single points along a jump, with their models in local orbitals, in the DFT code (80 atoms): 3,893 s on 16 vCPUs (Intel Xeon 6975P-C).", "LAK stresses of the perfect crystal, for its volume, in the DFT code (3 atoms): 10 s on 8 vCPUs (AMD EPYC).", "LAK single points along a jump, with their models in local orbitals, in the DFT code (80 atoms): 9,457 s on 16 vCPUs (Intel Xeon).", "r²SCAN residual resistivity in the DFT code (80 atoms): 186 s on 16 vCPUs (Intel Xeon)."]}